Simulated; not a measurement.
{"formula": "CsCmTe2", "space_group": "P6_3/mmc", "property": "band gap", "method": {"name": "HSE06, without phonons or spin–orbit coupling, but for the values that name the coupling", "program": "dft", "known_error": "We have no test on such magnets, and in our tests on four magnetic dioxides of actinides HSE06 missed the measured gap by 0.3 eV on average."}, "notes": ["Whether the gap is direct is judged in the zone of the magnetic cell, which is twice as large as the crystal's primitive cell and folds its bands.", "That is with the moments along c, and is only an estimate, since a magnet's band edges may be other states in the two methods.", "The remaining notes are on the crystal's structure and ground state.", "Nearly all the compounds of Cm from which the hull is built are copies of like elements' compounds, so a missing competing phase is likelier than usual.", "r²SCAN+rVV10 can choose the wrong magnetic order, or give one to a crystal that really has none."], "values": {"band_gap_eV": 2.01, "gap_type": "direct", "least_direct_gap_eV": 2.01, "band_gap_with_spin_orbit_eV": 1.75}, "structure": {"cell": {"a": 4.574, "c": 17.717}, "sites": [["Cs", "2c", "1/3", "2/3", 0.25], ["Cm", "2a", 0, 0, 0], ["Te", "4f", "1/3", "2/3", 0.5973]], "relaxed_in": "r²SCAN+rVV10", "starting_structure": "a guess, made by putting other elements into another crystal's structure, with its cell estimated from like compounds, by learned potentials and a fit to DFT's volumes"}, "ground_state": {"method": "r²SCAN+rVV10", "program": "dft", "energy_above_hull_meV_per_atom": 0, "band_gap_eV": 1.68, "band_gap_with_spin_orbit_eV": 1.43, "magnetic_order": "antiferromagnetic"}, "notes_on_the_results": {"notes": ["The gap with spin–orbit coupling is HSE06's, less the 0.26 eV that the coupling takes from the gap in r²SCAN+rVV10 on this structure."]}, "run_times": {"this_property": ["HSE06 single point with band energies (16 atoms, 18 k-points, bands at 8 k-points, spin-polarised): 9.1 min on 32 vCPUs (Intel Xeon).", "PBEsol+U single point (16 atoms, 6 k-points, spin-polarised): 18 s on 4 vCPUs (Intel Xeon).", "HSE06 single point (16 atoms, 18 k-points, spin-polarised): 3.7 min on 32 vCPUs (Intel Xeon).", "Together these used 6.8 vCPU-hours."]}}